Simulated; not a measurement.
{"formula": "BaSr3Ga", "space_group": "Pm-3m", "property": "electric field gradients and quadrupole couplings", "method": {"name": "r²SCAN", "program": "dft", "known_error": "In our tests on 74 crystals, none a known magnet or with a U, 83 quadrupole couplings lay typically 10% from the measured ones, but small ones can be far off, and in four salts with nearly degenerate d orbitals Fe's Mössbauer splittings were mostly 1.6 to 3 times too large."}, "notes": ["The gradients are for atoms at rest. Vzz is the tensor's principal value of largest size. A coupling is the size of eQVzz/h, for the isotope's tabulated quadrupole moment Q (Stone, IAEA, INDC(NDS)-0833, 2021)."], "caution": "Some of these results are doubtful; see the notes after them.", "structure": {"cell": {"a": 6.376}, "sites": [["Ba", "1a", 0, 0, 0], ["Sr", "3c", 0, 0.5, 0.5], ["Ga", "1b", 0.5, 0.5, 0.5]], "relaxed_in": "r²SCAN", "starting_structure": "a calculated one from the Alexandria database"}, "values": {"sites": {"Ba": {"Vzz_1e21_V_per_m2": 0.0}, "Sr": {"Vzz_1e21_V_per_m2": -10.7, "asymmetry": 0.0, "Vzz_axis": "along ⟨100⟩ (towards a neighbouring Ga)", "isotope": "87Sr", "quadrupole_coupling_size_MHz": 78.8, "highest_NQR_line_MHz": 13.1}, "Ga": {"Vzz_1e21_V_per_m2": 0.0}}}, "ground_state": {"method": "r²SCAN", "program": "dft", "energy_above_hull_meV_per_atom": 85, "magnetic_order": "ferromagnetic", "kind_of_order_is_decided_in_this_method": false}, "notes_on_the_results": {"notes": ["The run for the nuclei lost most of the crystal's weak moments, so its values aren't those of the magnetic state.", "Among the atoms of Sr, Vzz lies along 3 different directions.", "The remaining notes are on the crystal's structure and ground state.", "The magnetic order is undecided, since a rougher run with opposed spins, which are slight within the atomic spheres, ended near or below parallel spins and wasn't followed up. DFT often gives a metal weak moments that the real one lacks, so this one's may not be real."]}, "run_times": {"this_property": ["r²SCAN single point with electric field gradients (5 atoms, 1,458 k-points, spin-polarised): 36 s on 16 vCPUs (Intel Xeon).", "r²SCAN single point with electric field gradients (5 atoms, 686 k-points, spin-polarised): 2.9 min on 4 vCPUs (Intel Xeon).", "Together these used 21 vCPU-minutes."]}}